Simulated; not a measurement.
{"formula": "AgPtSe4", "space_group": "Imma", "property": "electric field gradients and quadrupole couplings", "method": {"name": "r²SCAN+rVV10", "program": "dft", "known_error": "In our tests on 74 crystals, 83 quadrupole couplings of various elements lay typically 10% from the measured ones, and within 25% four times in five, though small ones can be far off."}, "notes": ["The gradients are for atoms at rest. Vzz is the tensor's principal value of largest size. A site's number counts its element's sites in the structure's order.", "Spin–orbit coupling is left out, which can move the gradients at and beside Pt. In our tests it moved some heavy elements' by next to nothing, and Bi's in Bi₂Se₃ by over half."], "caution": "Some of these results are doubtful; see the notes after them.", "values": {"sites": {"Ag": {"Vzz_1e21_V_per_m2": -19.5, "asymmetry": 0.36, "Vzz_axis": "along c (towards a neighbouring Se)"}, "Pt": {"Vzz_1e21_V_per_m2": null}, "Se1": {"Vzz_1e21_V_per_m2": 32.1, "asymmetry": 0.31}, "Se2": {"Vzz_1e21_V_per_m2": -22.5, "asymmetry": 0.31}}}, "structure": {"cell": {"a": 6.902, "b": 7.232, "c": 11.515}, "sites": [["Ag", "4c", 0.25, 0.25, 0.25], ["Pt", "4a", 0, 0, 0], ["Se", "8h", 0, 0.0882, 0.7907], ["Se", "8i", 0.2465, 0.25, 0.0331]], "relaxed_in": "r²SCAN+rVV10", "starting_structure": "a calculated one from the Alexandria database"}, "ground_state": {"method": "r²SCAN+rVV10", "program": "dft", "energy_above_hull_meV_per_atom": 109, "magnetic_order": "none"}, "notes_on_the_results": {"notes": ["In 10²¹ V/m², Vzz comes out as +7.37 (asymmetry 0.34) at Pt. That isn't given as a value, since it's what is left of large parts that cancel, on which our codes have disagreed.", "By Löwdin's projections, Ag's d orbitals hold 9.79 electrons, and dxy + dx²−y² − (dxz + dyz)/2 − dz² is +0.10, with z along the axis of Vzz. These counts move charge from anions to cations, so they compare only between sites with like neighbours, and to about 0.03 electron. A positive imbalance makes Vzz more positive, but uneven p orbitals, which aren't counted, often outweigh it.", "At Se1 and Se2, a coarser mesh of k-points may change the gradient by up to a quarter, or by 0.04 × 10²¹ V/m² where it is small."]}, "run_times": {"this_property": ["r²SCAN+rVV10 single point with electric field gradients, 2 runs (12 atoms): 17 s (300 k-points) and 33 s (9×9×9 k-mesh) on 16 vCPUs (Intel Xeon).", "r²SCAN+rVV10 single point (12 atoms, 300 k-points): 20 s on 16 vCPUs (Intel Xeon).", "Together these used 19 vCPU-minutes."]}}